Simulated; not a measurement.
{"formula": "C15H14FNO4", "space_group": "Pc", "property": "Bader charges", "method": {"name": "r²SCAN+rVV10, with Bader's analysis of the density", "program": "our DFT code", "known_error": "In our tests on over 100 crystals, our DFT code's and VASP's mean charges of an element differed by 0.01 e in the median, and by about 0.3 e at most, in perchlorates, where our DFT code's match a calculation with all the electrons."}, "notes": ["Sites are numbered by element in the order of the structure's list, and are given only where an element's atoms differ by 0.05 e or more.", "A Bader charge is not an oxidation state: in a salt it's usually smaller, and in an alloy it also counts how the atoms share the space.", "Our own script averages the atoms' charges, and gives any maximum of the density on a bond between two like atoms of a non-metal or metalloid to those atoms.", "The remaining notes are on the crystal's structure and ground state.", "In a crystal of molecules, the gap in r²SCAN+rVV10 was typically 35 to 45% narrower than by G₀W₀ in our tests."], "structure": {"cell": {"a": 13.035, "b": 5.81, "c": 8.44, "beta": 101.31}, "sites": [["C", "2a", 0, -0.0045, 0], ["C", "2a", 0.0191, 0.4192, 0.1547], ["C", "2a", 0.0852, 0.0389, 0.1234], ["C", "2a", 0.0951, 0.251, 0.201], ["C", "2a", 0.2696, 0.3583, 0.9865], ["C", "2a", 0.3791, 0.1251, 0.8657], ["C", "2a", 0.4781, 0.1224, 0.7964], ["C", "2a", 0.4954, 0.3159, 0.68], ["C", "2a", 0.5757, 0.2078, 0.9201], ["C", "2a", 0.5835, 0.418, 0.8133], ["C", "2a", 0.6743, 0.0726, 0.9179], ["C", "2a", 0.6906, 0.4055, 0.7723], ["C", "2a", 0.837, 0.1179, 0.8096], ["C", "2a", 0.9246, 0.1645, 0.9511], ["C", "2a", 0.9344, 0.3766, 0.0298], ["H", "2a", 0.0252, 0.4165, 0.7169], ["H", "2a", 0.1444, 0.0925, 0.6589], ["H", "2a", 0.1613, 0.2819, 0.2981], ["H", "2a", 0.1983, 0.2832, 0.917], ["H", "2a", 0.2602, 0.5417, 0.0044], ["H", "2a", 0.2912, 0.2689, 0.1017], ["H", "2a", 0.4289, 0.4274, 0.6389], ["H", "2a", 0.524, 0.2467, 0.5766], ["H", "2a", 0.5658, 0.231, 0.0439], ["H", "2a", 0.568, 0.4133, 0.358], ["H", "2a", 0.8298, 0.0662, 0.2838], ["H", "2a", 0.8508, 0.2056, 0.7013], ["H", "2a", 0.8751, 0.5079, -0.0054], ["H", "2a", 0.992, 0.17, 0.4397], ["O", "2a", 0.3328, 0.0458, 0.3932], ["O", "2a", 0.354, 0.3396, 0.8984], ["O", "2a", 0.6965, 0.1152, 0.4774], ["O", "2a", 0.7315, 0.4581, 0.1957], ["N", "2a", 0.7361, 0.1994, 0.8348], ["F", "2a", 0.4866, 0.0975, 0.2368]], "relaxed_in": "r²SCAN+rVV10", "starting_structure": "a measured one from the Crystallography Open Database"}, "values": {"mean_charges_e": {"C": 0.38, "H": 0.07, "O": -1.2, "N": -1.29, "F": -0.69}, "charges_of_unlike_sites_e": {"C1": -0.04, "C2": -0.05, "C3": -0.04, "C4": -0.04, "C5": 0.4, "C6": 1.69, "C7": 0.56, "C8": 0.0, "C9": -0.03, "C10": 0.0, "C11": 1.53, "C12": 1.5, "C13": 0.35, "C14": -0.03, "C15": -0.04, "H1": 0.05, "H2": 0.03, "H3": 0.05, "H4": 0.07, "H5": 0.06, "H6": 0.08, "H7": 0.07, "H8": 0.07, "H9": 0.11, "H10": 0.11, "H11": 0.09, "H12": 0.09, "H13": 0.07, "H14": 0.06, "O1": -1.21, "O2": -1.15, "O3": -1.22, "O4": -1.22}, "mean_basin_volumes_Å3": {"C": 8.7, "H": 6.2, "O": 17.2, "N": 10.8, "F": 14.0}}, "ground_state": {"method": "r²SCAN+rVV10", "program": "our DFT code", "energy_above_hull_meV_per_atom": 246, "magnetic_order": "none"}, "notes_on_the_results": {"notes": ["The remaining notes are on the crystal's structure and ground state.", "Its volume ends 9% smaller than in the measured structure from which it began. The calculation leaves out thermal and zero-point expansion."]}, "run_times": {"this_property": ["Our DFT code, r²SCAN+rVV10 single point with Bader charges (70 atoms, 72 k-points): 43 s on 16 vCPUs (Intel Xeon)."]}}